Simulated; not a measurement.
{"subject": "Diffusion of one Ag adatom at a B step (with a triangular microfacet) of Cu(111)", "series": ["Adatoms at a B step (with a triangular microfacet) of Cu(111), in which the adatom changes", "Ag adatoms at a B step (with a triangular microfacet) of metals' close-packed faces, in which the substrate's metal changes"], "substrate": "The cell has Cu₉₆ and one adatom, in 10.07 × 11.81 Å at 90°, and is 24.2 Å high. It was cut from the fcc crystal (a = 3.561 Å in r²SCAN+rVV10), with close-packed rows along x, and its lowest 48 atoms are held. The slab is the vicinal (3 3 2) face, whose straight steps have no kinks and lie only five or six rows apart. The clean slab was relaxed in each semilocal method, also from one random shake, which found nothing lower by over 0.02 eV. No other reconstruction was tried, whatever the real face does.", "method": {"r²SCAN+rVV10": "Plane-wave PAW in the DFT code, with a cutoff of 450 eV (the middle of a smooth one), 3 × 3 k-points centred on Γ, Gaussian smearing of 0.15 eV extrapolated to zero, and a dipole correction. Sites and saddles were run without spin, unless a test of each found a lower magnetic state. Each site and saddle is converged to 0.03 eV/Å on DFT's own forces, and each saddle's DFT curvature along its path is negative or nearly zero, unless a doubt says otherwise. Forces had an SCF tolerance of 1e-6 eV an atom, which is looser than the default. Each energy had the default, and the program's search for lower electronic states.", "PBEsol": "Converged in the same way at its own lattice constant (+0.1%), with a cutoff of 420 eV. Its points began at r²SCAN+rVV10's, and it had no search of its own for other sites or paths.", "RPBE": "Converged in the same way at its own lattice constant (+3.2%), with a cutoff of 420 eV. Its points began at r²SCAN+rVV10's, and it had no search of its own for other sites or paths.", "search": "The learned potential PET-MAD-S v1.6.0, corrected to this case's 31 r²SCAN+rVV10 points, proposed the structures. From 17 unlike places it found 6 sites and traced 5 paths between sites, and 3 exchanges with one surface atom, of which DFT followed the lowest if it came within about 0.6 eV of the hops. Every energy here is DFT's, but which sites a saddle joins, and the stability of each point in other directions, rest on that corrected potential.", "left_out": "The energies have no zero-point or thermal part, and no spin–orbit coupling. The cell is neutral, and the surface has no defects but those named."}, "known_errors": ["Against 5 measured barriers along steps, r²SCAN+rVV10's median error is 35% (0.27 eV), and against 10 measured Ehrlich–Schwoebel barriers it is 0.15 eV (120% of their mean size), with 0.68 eV the worst. PBEsol's are 39% and 136%, and RPBE's 30% and 98%. Always guessing the median measured value would err by 18% and 0.05 eV (44%), so both miss our marks. It was noticed afterwards that one measured descent probably counts from a trap at the step's brink. Counted so, r²SCAN+rVV10's median error falls to 0.10 eV (85%), which still misses. Real steps have kinks, at which descent can be easier. On flat faces, mostly of metals, r²SCAN+rVV10's barriers have a median error of 26% against 87 measurements, which misses our mark of 20%.", "Against 26 measured adsorption energies of metal atoms, nearly all on metals, r²SCAN+rVV10's median error is 26% (0.53 eV; always guessing the measured median gives 15%), and it binds too strongly in 21. That misses our mark of 10%.", "A harder search from other starts, begun on another potential, was made for 7 random cases of this sort (1 slower one had not ended, and may do worse). It changed none of 27 barriers by over 0.03 eV, and 1 more had a value in only one of the searches. Rearranged structures are only met by chance, and it met one over 0.1 eV below the usual search's lowest in none of those cases.", "In 4 random cases at steps, one more layer with a finer k-mesh and more vacuum changed barriers by a mean of 0.02 eV (4% of their mean size) and at most 0.05 eV, and adsorption energies by a mean of 0.01 eV (1% or less of their mean size) and at most 0.01 eV. It changed one case's Ehrlich–Schwoebel barriers by more, from +0.09 to -0.06 eV by a hop, and from -0.07 to -0.16 by exchange. Wider terraces weren't tried. "], "meanings": "An adsorption energy is from the clean slab and the free atom, and is negative where the atom binds. The terrace's hop runs along the step, between the first and second rows behind the edge's own. A barrier for descending counts from the lowest site at the brink, or from the terrace's if the brink has none. An Ehrlich–Schwoebel barrier is the descent's saddle less that of the terrace's hop. In an exchange the adatom takes the place of an atom of the edge, and pushes it out to the step's foot. Exchange on the terrace and along the foot isn't covered, though on some (100) faces it is the terrace's easier move.", "energies_eV": {"barrier for hopping on the terrace": {"r²SCAN+rVV10": 0.04, "PBEsol": 0.044, "RPBE": 0.038}, "barrier for hopping along the step's foot": {"r²SCAN+rVV10": 0.302, "PBEsol": 0.316, "RPBE": 0.245}, "barrier for descending by a hop": {"r²SCAN+rVV10": 0.448, "PBEsol": 0.446, "RPBE": 0.304}, "Ehrlich–Schwoebel barrier, by a hop": {"r²SCAN+rVV10": 0.416, "PBEsol": 0.395, "RPBE": 0.248}, "barrier for descending by exchange": {"r²SCAN+rVV10": 0.292, "PBEsol": 0.291, "RPBE": 0.354}, "Ehrlich–Schwoebel barrier, by exchange": {"r²SCAN+rVV10": 0.26, "PBEsol": 0.24, "RPBE": 0.299}, "energy at the step's foot, from the terrace": {"r²SCAN+rVV10": -0.568, "PBEsol": -0.569, "RPBE": -0.362}, "adsorption energy at the step's foot": {"r²SCAN+rVV10": -3.27, "PBEsol": -3.181, "RPBE": -2.186}}, "agreement_between_methods": ["The barrier for hopping along the step's foot spans 0.071 eV among these 3 methods, or 25% of their mean size.", "The adsorption energy at the step's foot spans 1.084 eV among these 3 methods, or 38% of their mean size.", "Of descent by a hop and descent by exchange, descent by a hop is lower in RPBE, while descent by exchange is lower in r²SCAN+rVV10 and PBEsol.", "They agree on the sign of each energy that more than one of them gives."], "rates_per_second": {"about": "At 25, 100, 250 and 400 °C, for crossing one copy of that saddle from the site that its barrier counts from, by transition-state theory with no tunnelling or recrossing. Every method takes r²SCAN+rVV10's prefactors, which treat the adatom alone, on a held slab, as a quantum harmonic oscillator. The prefactors haven't been checked against measurements, and an error of 0.1 eV in a barrier changes a rate 49-fold at 25 °C and 5.6-fold at 400 °C.", "hopping on the terrace": {"prefactor": "1.2e12, 1.2e12, 1.2e12, 1.2e12 (from vibrations of 1.6, 1.7 and 4.1 THz at the site, and 2.2 and 4.2 THz across the saddle)", "note": "The barrier is under 3 kT from 25 °C in r²SCAN+rVV10, PBEsol and RPBE. The motion is then no longer by separate hops, and the rate is only a scale.", "r²SCAN+rVV10": "2.6e11, 3.5e11, 5.0e11, 6.1e11", "PBEsol": "2.2e11, 3.1e11, 4.6e11, 5.7e11", "RPBE": "2.8e11, 3.7e11, 5.2e11, 6.3e11", "fastest_over_slowest": "1.3, 1.2, 1.1, 1.1"}, "hopping along the step's foot": {"prefactor": "1.7e12, 1.7e12, 1.7e12, 1.7e12 (from vibrations of 2.0, 2.9 and 3.7 THz at the site, and 3.4 and 3.8 THz across the saddle)", "r²SCAN+rVV10": "1.3e7, 1.4e8, 2.0e9, 9.1e9", "PBEsol": "7.5e6, 8.9e7, 1.5e9, 7.1e9", "RPBE": "1.2e8, 8.1e8, 7.2e9, 2.4e10", "fastest_over_slowest": "16, 9.1, 4.8, 3.4"}, "descending by a hop": {"prefactor": "1.3e12, 1.3e12, 1.3e12, 1.3e12 (from vibrations of 1.6, 1.7 and 4.2 THz at the site, and 2.2 and 4.0 THz across the saddle)", "r²SCAN+rVV10": "3.4e4, 1.1e6, 6.2e7, 5.7e8", "PBEsol": "3.7e4, 1.2e6, 6.5e7, 5.9e8", "RPBE": "9.3e6, 1.0e8, 1.5e9, 6.8e9", "fastest_over_slowest": "2.7e2, 88, 24, 12"}, "descending by exchange": {"prefactor": "1.2e12, 1.2e12, 1.2e12, 1.2e12 (assumed to be that for hopping on the terrace, so these rates may be tenfold off or more)", "r²SCAN+rVV10": "1.4e7, 1.4e8, 1.9e9, 7.9e9", "PBEsol": "1.5e7, 1.4e8, 1.9e9, 8.0e9", "RPBE": "1.3e6, 2.0e7, 4.7e8, 2.7e9", "fastest_over_slowest": "12, 7.1, 4, 3"}}, "sites_and_saddles_in_r²SCAN+rVV10": {"terrace site": {"nearest_neighbours_A": "3 Cu at 2.54", "distance_beyond_the_edge's_row_A": -2.84, "height_over_the_edge's_row_A": 2.13, "most_displaced_atom_of_the_slab": "Cu, by 0.03 Å", "adatom's_Bader_charge_e": 0.02, "adatom's_Hirshfeld_moment_muB": 0.0, "change_in_the_work_function_eV": -0.37, "atoms_around_the_adatom_A": "Ag 0.00 0.00 0.00; Cu 0.00 -1.09 -2.29; Cu 1.29 1.07 -1.91; Cu -1.28 1.07 -1.91; Cu 0.00 3.15 -1.58; Cu -2.51 -1.07 -2.25; Cu 2.51 -1.07 -2.25"}, "saddle on the terrace": {"energy_over_the_terrace_site_eV": 0.04, "nearest_neighbours_A": "2 Cu at 2.48, 1 Cu at 2.90, 1 Cu at 2.93", "distance_beyond_the_edge's_row_A": -3.21, "height_over_the_edge's_row_A": 2.12, "most_displaced_atom_of_the_slab": "Cu, by 0.08 Å", "adatom's_Bader_charge_e": 0.02, "adatom's_Hirshfeld_moment_muB": 0.0, "change_in_the_work_function_eV": -0.37, "adatom's_rough_share_of_the_motion_along_the_path": 0.98, "atoms_around_the_adatom_A": "Ag 0.00 0.00 0.00; Cu 0.67 -0.74 -2.27; Cu -0.65 1.48 -1.89; Cu -1.84 -0.70 -2.14; Cu 1.87 1.39 -1.77; Cu -0.61 -2.85 -2.57; Cu -3.14 1.43 -1.82; Cu 0.64 3.54 -1.52; Cu 3.17 -0.71 -2.20; Cu -0.61 0.38 -4.10"}, "site at the brink": {"energy_over_the_terrace_site_eV": 0.009, "nearest_neighbours_A": "3 Cu at 2.54", "distance_beyond_the_edge's_row_A": -1.37, "height_over_the_edge's_row_A": 2.12, "most_displaced_atom_of_the_slab": "Cu, by 0.03 Å", "adatom's_Bader_charge_e": 0.0, "adatom's_Hirshfeld_moment_muB": 0.0, "change_in_the_work_function_eV": -0.37, "atoms_around_the_adatom_A": "Ag 0.00 0.00 0.00; Cu 1.28 -0.40 -2.16; Cu -1.28 -0.40 -2.16; Cu 0.00 1.75 -1.85; Cu 2.50 1.70 -1.82; Cu -2.51 1.71 -1.82; Cu 0.00 -2.52 -2.50; Cu 0.00 0.73 -4.06"}, "saddle of the descent by a hop": {"energy_over_the_terrace_site_eV": 0.456, "nearest_neighbours_A": "2 Cu at 2.48", "distance_beyond_the_edge's_row_A": 1.09, "height_over_the_edge's_row_A": 1.82, "most_displaced_atom_of_the_slab": "Cu, by 0.02 Å", "adatom's_Bader_charge_e": -0.01, "adatom's_Hirshfeld_moment_muB": 0.0, "change_in_the_work_function_eV": -0.3, "adatom's_rough_share_of_the_motion_along_the_path": 0.98, "atoms_around_the_adatom_A": "Ag 0.00 0.00 0.00; Cu -1.28 -0.75 -1.99; Cu 1.28 -0.75 -1.99; Cu 0.00 -2.86 -2.27; Cu 0.00 0.44 -3.73; Cu -3.78 -0.75 -1.98; Cu 3.78 -0.75 -1.98"}, "saddle of the descent by exchange": {"energy_over_the_terrace_site_eV": 0.3, "nearest_neighbours_A": "1 Cu at 2.48, 1 Cu at 2.54, 1 Cu at 2.56, 1 Cu at 2.72, 1 Cu at 2.75", "distance_beyond_the_edge's_row_A": -0.36, "height_over_the_edge's_row_A": 1.29, "most_displaced_atom_of_the_slab": "Cu, by 1.69 Å, with its neighbours 1 Cu at 2.33, 1 Cu at 2.37, 1 Ag at 2.48, 1 Cu at 2.49, 1 Cu at 2.64 Å", "adatom's_Bader_charge_e": -0.11, "adatom's_Hirshfeld_moment_muB": 0.0, "change_in_the_work_function_eV": -0.11, "adatom's_rough_share_of_the_motion_along_the_path": 0.25, "atoms_around_the_adatom_A": "Ag 0.00 0.00 0.00; Cu 0.33 2.23 -1.02; Cu -1.25 -1.60 -1.53; Cu 1.31 -1.59 -1.52; Cu -2.39 0.58 -1.16; Cu 2.41 0.62 -1.18; Cu 0.04 -0.40 -3.34; Cu -1.19 1.77 -2.94; Cu 1.33 1.75 -3.07; Cu 0.04 -3.68 -1.89"}, "site at the step's foot": {"energy_over_the_terrace_site_eV": -0.568, "nearest_neighbours_A": "3 Cu at 2.60, 2 Cu at 2.64", "distance_beyond_the_edge's_row_A": 2.33, "height_over_the_edge's_row_A": 0.18, "most_displaced_atom_of_the_slab": "Cu, by 0.04 Å", "adatom's_Bader_charge_e": -0.03, "adatom's_Hirshfeld_moment_muB": 0.0, "change_in_the_work_function_eV": -0.11, "atoms_around_the_adatom_A": "Ag 0.00 0.00 0.00; Cu 1.28 1.08 -1.99; Cu 0.00 -1.09 -2.36; Cu -1.28 1.08 -1.99; Cu 1.26 -2.26 -0.55; Cu -1.26 -2.26 -0.55; Cu 0.00 3.17 -1.60; Cu 2.52 -1.07 -2.32; Cu -2.52 -1.07 -2.32"}, "saddle along the step's foot": {"energy_over_the_terrace_site_eV": -0.266, "nearest_neighbours_A": "1 Cu at 2.44, 1 Cu at 2.48, 2 Cu at 2.83", "distance_beyond_the_edge's_row_A": 2.33, "height_over_the_edge's_row_A": 0.21, "most_displaced_atom_of_the_slab": "Cu, by 0.18 Å", "adatom's_Bader_charge_e": 0.02, "adatom's_Hirshfeld_moment_muB": 0.0, "change_in_the_work_function_eV": -0.14, "adatom's_rough_share_of_the_motion_along_the_path": 0.96, "atoms_around_the_adatom_A": "Ag 0.00 0.00 0.00; Cu 0.00 1.15 -2.15; Cu 0.00 -2.41 -0.58; Cu -1.24 -1.06 -2.31; Cu 1.24 -1.06 -2.31; Cu -2.51 1.06 -1.98; Cu 2.51 1.06 -1.98; Cu -2.50 -2.26 -0.58; Cu 2.50 -2.26 -0.58; Cu -1.27 3.19 -1.65; Cu 1.27 3.19 -1.65"}}, "clean_surface": {"work_function_eV": {"r²SCAN+rVV10": 4.74, "PBEsol": 4.77, "RPBE": 4.43}}, "free_atom": {"moment_muB": {"r²SCAN+rVV10": 1.0, "PBEsol": 1.0, "RPBE": 1.0}}, "run_times": ["r²SCAN+rVV10 relaxation of a bulk metal in the DFT code (1 atoms): 8 s on 8 vCPUs (AMD EPYC).", "r²SCAN+rVV10 relaxation of a clean slab (96 atoms): 491 s on 16 vCPUs (AMD EPYC).", "search for sites and paths on the learned potential PET-MAD-S v1.6.0 (97 atoms): 332 s on 8 vCPUs (AMD EPYC).", "r²SCAN+rVV10 single points that steer the search in the DFT code, 5 runs (97 atoms): 42 to 213 s each on 16 vCPUs (AMD EPYC).", "search for sites and paths on the learned potential PET-MAD-S v1.6.0, corrected to the DFT points so far, 5 runs (97 atoms): 200 to 534 s each on 8 vCPUs (AMD EPYC).", "r²SCAN+rVV10 points that settle a minimum, and its search for lower states, in the DFT code, 4 runs (97 atoms): 503 to 802 s each on 16 vCPUs (AMD EPYC).", "r²SCAN+rVV10 points that settle a saddle, and its search for lower states, in the DFT code, 5 runs (97 atoms): 587 to 738 s each on 16 vCPUs (AMD EPYC).", "r²SCAN+rVV10 single point of a clean slab, with the search for lower states, in the DFT code (96 atoms): 538 s on 16 vCPUs (AMD EPYC).", "r²SCAN+rVV10 states of a free atom in the DFT code (1 atoms): 28 s on 8 vCPUs (AMD EPYC).", "r²SCAN+rVV10 single points for the adatom's vibrations in the DFT code, 6 runs (97 atoms): 205 to 294 s each on 16 vCPUs (AMD EPYC).", "PBEsol relaxation of a bulk metal in the DFT code (1 atoms): 7 s on 8 vCPUs (AMD EPYC).", "PBEsol relaxation of a clean slab, 2 runs (96 atoms): 31 to 380 s each on 16 vCPUs (AMD EPYC).", "PBEsol single point of a clean slab, with the search for lower states, in the DFT code (96 atoms): 314 s on 16 vCPUs (AMD EPYC).", "PBEsol states of a free atom in the DFT code (1 atoms): 9 s on 8 vCPUs (AMD EPYC).", "PBEsol points that settle a minimum, and its search for lower states, in the DFT code, 3 runs (97 atoms): 278 to 389 s each on 16 vCPUs (AMD EPYC).", "PBEsol points that settle a saddle, and its search for lower states, in the DFT code, 4 runs (97 atoms): 309 to 505 s each on 16 vCPUs (AMD EPYC).", "RPBE relaxation of a bulk metal in the DFT code (1 atoms): 6 s on 8 vCPUs (AMD EPYC).", "RPBE relaxation of a clean slab, 2 runs (96 atoms): 41 to 372 s each on 16 vCPUs (AMD EPYC).", "RPBE single point of a clean slab, with the search for lower states, in the DFT code (96 atoms): 398 s on 16 vCPUs (AMD EPYC).", "RPBE states of a free atom in the DFT code (1 atoms): 10 s on 8 vCPUs (AMD EPYC).", "RPBE points that settle a minimum, and its search for lower states, in the DFT code, 3 runs (97 atoms): 287 to 376 s each on 16 vCPUs (AMD EPYC).", "RPBE points that settle a saddle, and its search for lower states, in the DFT code, 4 runs (97 atoms): 333 to 393 s each on 16 vCPUs (AMD EPYC)."]}